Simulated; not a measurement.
{"formula": "NiIrSn4", "space_group": "P4/mmm", "property": "Mössbauer parameters", "of": {"nucleus": "119Sn"}, "method": {"name": "r²SCAN", "program": "dft", "known_error": "In our tests its isomer shifts missed 27 measured ones by 0.12 mm/s on average, and its splittings were typically a quarter off, and too large for tin(II)."}, "notes": ["The parameters are for atoms at rest. Velocities are for the γ ray of 23.87 keV. The splitting has the sign of eQVzz, for the excited level's tabulated quadrupole moment Q of −132 mb (Stone, IAEA, INDC(NDS)-0833, 2021).", "The isomer shift is against CaSnO₃ or SnO₂, from the density at the nucleus by a straight line that is fitted to the measured shifts of 27 sites. How well it ranks similar crystals hasn't been tested.", "Spin–orbit coupling is left out, which can move the gradients at and beside Ir and Sn. In our tests it moved some heavy elements' by next to nothing, and Bi's in Bi₂Se₃ by over half.", "Where the asymmetry is near 1, the signs and Vzz's axis say little.", "The remaining notes are on the crystal's structure and ground state.", "r²SCAN puts grey tin, the reference for Sn, about 0.1 eV per atom too far below white tin, the metal (against the real difference in Mehl et al., arXiv:2010.07168). So a metal's formation energy can be about 0.1 eV too high for each Sn atom, as our fit to measured intermetallics also finds, with a wide scatter. That changes its energy above the hull only where elemental Sn is a competing phase."], "structure": {"cell": {"a": 4.459, "c": 6.257}, "sites": [["Ni", "1a", 0, 0, 0], ["Ir", "1d", 0.5, 0.5, 0.5], ["Sn", "4i", 0, 0.5, 0.2441]], "relaxed_in": "r²SCAN", "starting_structure": "a calculated one from the Alexandria database"}, "values": {"sites": {"Sn": {"isomer_shift_mm_per_s": 1.79, "quadrupole_splitting_mm_per_s": -0.34, "Vzz_1e21_V_per_m2": 3.56, "asymmetry": 0.96, "Vzz_axis": "at right angles to c"}}}, "ground_state": {"method": "r²SCAN", "program": "dft", "energy_above_hull_meV_per_atom": 1, "magnetic_order": "none"}, "notes_on_the_results": {"notes": ["By Löwdin's projections, Sn's valence shell holds 1.41 s and 2.62 p electrons, of which the p orbital along the axis of Vzz holds 0.87 electrons, and the two across it 0.87 each on average. These counts move charge from anions to cations, so they compare only between sites with like neighbours, and to about 0.03 electron. In our tests an imbalance of under 0.2 electron followed the gradient poorly. In a few test crystals an s electron was worth about +3.6 mm/s of shift, and a p electron −0.4."]}, "run_times": {"this_property": ["r²SCAN single point with electric field gradients (6 atoms, 3,042 k-points): 11 s on 16 vCPUs (AMD EPYC).", "r²SCAN single point with electric field gradients (6 atoms, 1,372 k-points): 21 s on 4 vCPUs (AMD EPYC).", "r²SCAN single point (6 atoms, 720 k-points): 17 s on 4 vCPUs (AMD EPYC).", "Together these used 5.5 vCPU-minutes."]}}